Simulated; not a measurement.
{"formula": "TaCr2B6", "space_group": "P6/mmm", "property": "Bader charges", "method": {"name": "r²SCAN, with Bader's analysis of the density", "program": "our DFT code", "known_error": "In our tests on over 100 crystals, our DFT code's and VASP's mean charges of an element differed by 0.01 e in the median, and by about 0.3 e at most, in perchlorates, where our DFT code's match a calculation with all the electrons."}, "notes": ["A Bader charge is not an oxidation state: in a salt it's usually smaller, and in an alloy it also counts how the atoms share the space.", "Our own script averages the atoms' charges, and gives any maximum of the density on a bond between two like atoms of a non-metal or metalloid to those atoms.", "Electrons between the atoms, as in an electride, count as an atom's unless the density has a maximum there.", "The values leave out spin–orbit coupling.", "The remaining notes are on the crystal's structure and ground state.", "r²SCAN puts the magnetic metals Cr, Fe and Co too low in energy beside many of their compounds, so one that has been made can seem unstable, most of all where that element is among its competing phases.", "r²SCAN can give a metal moments that are too large, or that the real one lacks, and can choose the wrong order."], "structure": {"cell": {"a": 5.214, "c": 3.198}, "sites": [["Ta", "1a", 0, 0, 0], ["Cr", "2c", "1/3", "2/3", 0], ["B", "6k", 0.3374, 0, 0.5]], "relaxed_in": "r²SCAN", "starting_structure": "a calculated one from the Alexandria database"}, "values": {"mean_charges_e": {"Ta": 1.59, "Cr": 1.12, "B": -0.64}, "mean_basin_volumes_Å3": {"Ta": 11.0, "Cr": 8.6, "B": 7.8}}, "ground_state": {"method": "r²SCAN", "program": "our DFT code", "energy_above_hull_meV_per_atom": 22, "magnetic_order": "antiferromagnetic"}, "run_times": {"this_property": ["Our DFT code, r²SCAN single point with Bader charges (9 atoms, 1,600 k-points, spin-polarised): 1.7 min on 4 vCPUs (Intel Xeon)."]}}